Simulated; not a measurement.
{"formula": "Cu2ZnSiTe2S2", "space_group": "C2", "property": "relaxed structure and formation energy", "method": {"name": "r²SCAN", "program": "dft", "known_error": "On compounds other than oxides and halides in our tests, it missed measured formation enthalpies by 0.06 eV per atom and volumes by 1.6% on average. Its competing phases and elements may have used any of our builds. Put on one zero, their energies agreed within 0.13 meV per atom in nine of ten, but about one magnetic run in fifty ended in another state."}, "notes": ["A learned potential took the relaxation's first steps, and DFT finished it. No distortion of lower symmetry was looked for, except any that an order of spins or orbitals brings, so the crystal may be unstable against one.", "The values with spin–orbit coupling rest on a further run, with no atom moved. All the others leave it out.", "The hull is built from a list of measured and predicted phases of these elements, in the same method. Most of those were relaxed by a learned potential and then loosely by DFT, which in a few left the potential's cell as it was.", "In our tests the cohesive energies of 22 transition metals missed by 0.4 eV per atom on average, and a compound carries its elements' errors in proportion.", "The formation energy is relative to fcc Cu, hcp Zn, diamond Si, trigonal Te and orthorhombic S₈.", "Our list of phases has no other structure of this formula, so none was compared.", "r²SCAN puts Cu's and Ag's filled d levels too high, so such a compound's gap is typically 0.6 to 1.1 eV too narrow, and can close."], "structure": {"cell": {"a": 12.405, "b": 5.602, "c": 5.575, "beta": 115.35}, "sites": [["Cu", "4c", 0.2496, 0, 0.3062], ["Zn", "2a", 0, 0.4745, 0], ["Si", "2b", 0, 0.0402, 0.5], ["Te", "4c", 0.1335, 0.7689, 0.871], ["S", "4c", 0.1192, 0.245, 0.383]], "relaxed_in": "r²SCAN", "before_relaxation": {"source": "a calculated one from the Open Quantum Materials Database", "space_group": "C2", "cell": {"a": 12.479, "b": 5.626, "c": 5.617, "beta": 115.67}, "sites": [["Cu", "4c", 0.249, 0, 0.3071], ["Zn", "2a", 0, 0.472, 0], ["Si", "2b", 0, 0.0368, 0.5], ["Te", "4c", 0.1349, 0.7652, 0.8736], ["S", "4c", 0.1196, 0.2434, 0.3843]]}}, "values": {"formation_energy_eV_per_atom": -0.41, "energy_above_hull_meV_per_atom": 54, "cohesive_energy_eV_per_atom": 3.46, "band_gap_eV": 1.11, "gap_is_direct": true, "least_direct_gap_eV": 1.11, "density_g_per_cm3": 5.12, "volume_Å3_per_atom": 21.88, "magnetic_order": "none", "formation_energy_with_spin_orbit_eV_per_atom": -0.405, "band_gap_with_spin_orbit_eV": 1.04, "least_direct_gap_with_spin_orbit_eV": 1.04, "dimensions_of_bonding": 3, "is_polar": true, "nearest_neighbours_Å": {"Si–S": 2.18, "Cu–S": 2.3, "Zn–S": 2.39, "Si–Te": 2.53}, "neighbours": {"Cu": "2 S at 2.30 Å (124° apart) and 2 Te at 2.56 and 2.58 Å [CuS₂Te₂ tetrahedron, angles 96 to 124°]", "Zn": "2 S at 2.39 Å (115° apart) and 2 Te at 2.65 Å [ZnS₂Te₂ tetrahedron, angles 103 to 115°]", "Si": "2 S at 2.18 Å (117° apart) and 2 Te at 2.53 Å [SiS₂Te₂ tetrahedron, angles 106 to 117°]", "Te": "1 Si at 2.53 Å, 2 Cu at 2.56 and 2.58 Å and 1 Zn at 2.65 Å", "S": "1 Si at 2.18 Å, 2 Cu at 2.30 Å and 1 Zn at 2.39 Å"}, "shortest_distances_of_other_pairs_Å": {"Cu–Cu": 3.53, "Cu–Si": 3.7, "Zn–Si": 3.7, "Cu–Zn": 3.79}, "lowest_mixture_of_other_formulas": [{"formula": "Cu2ZnSiS4", "space_group": "Pc", "share_of_atoms": 0.391, "formation_energy_eV_per_atom": -0.68, "structure_is_from": "the Materials Project"}, {"formula": "Cu3SiTe4", "space_group": "I-42m", "share_of_atoms": 0.348, "formation_energy_eV_per_atom": -0.135, "structure_is_from": "Alexandria"}, {"formula": "ZnTe", "space_group": "F-43m", "share_of_atoms": 0.152, "formation_energy_eV_per_atom": -0.568, "structure_is_from": "the Materials Project"}, {"formula": "SiS2", "space_group": "Ibam", "share_of_atoms": 0.082, "formation_energy_eV_per_atom": -0.759, "structure_is_from": "the Materials Project"}, {"formula": "Cu4Si", "space_group": "P2_13", "share_of_atoms": 0.027, "formation_energy_eV_per_atom": -0.081, "structure_is_from": "our own calculations"}], "energy_above_that_mixture_meV_per_atom": 54}, "notes_on_the_results": {"notes": ["Through its 2 Te and 2 S, Cu shares corners with 4 Cu (Cu–S/Te–Cu 101 to 119°), 4 Zn and 4 Si. Through its 2 Te and 2 S, Zn shares corners with 8 Cu and 4 Si. Through its 2 Te and 2 S, Si shares corners with 8 Cu and 4 Zn.", "No moments survive from a start with parallel spins.", "The band gap is direct, at Γ."]}, "run_times": {"relaxation_and_ground_state": ["The learned potential PET-MAD, first guess at the structure, which DFT may not use (8 atoms): 9 s on 4 vCPUs (AMD EPYC).", "r²SCAN single point, 3 runs (8 atoms): from 9 s (32 k-points) to 22 s (48 k-points, spin-polarised) on 4 vCPUs (Intel Xeon), summing to 45 s.", "r²SCAN relaxation (8 atoms, 48 k-points, 6 steps): 21 s on 4 vCPUs (Intel Xeon 6975P-C).", "r²SCAN single point with band energies, 2 runs (8 atoms, 48 k-points): 7 s (bands at 20 k-points) and 15 s (bands at 115 k-points) on 4 vCPUs.", "r²SCAN+SOC single point with band energies (8 atoms, 32 k-points, bands at 10 k-points): 19 s on 4 vCPUs (Intel Xeon 6975P-C).", "Together these used 7.7 vCPU-minutes."]}}